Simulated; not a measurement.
{"formula": "ErCrO3", "space_group": "Pnma", "property": "orbital make-up of the electronic states", "method": {"name": "r²SCAN+U (U = 1 eV on Cr), with Löwdin's projections of the states", "program": "our DFT code", "known_error": "In our tests on eleven compounds of Cr to Ni, VASP's U, which acts on other orbitals than our DFT code's, gave the d states 1 to 9 points more of the valence edge, in one made the lowest empty state another band's, and moved the d states' centre up by up to 0.4 eV and the anion's p down by up to 0.6 in the five where those were compared, while another choice of orbitals often changes a share by 10 to 60% of itself."}, "notes": ["Our DFT code projects the states on free atoms' orbitals, made orthogonal by Löwdin's method, and our own script averages over energy, so counts and shares are approximate.", "A shell's centre is the mean energy of the middle 80% of its filled states, over all its element's atoms, and its marks are the means around their 10% and 90% points. Its count includes its share of the bonds, so a formally empty shell has one too.", "What a shell has below the lowest energy that is counted, as in the 2s bands of N, O and F, is left out, so its count can be short.", "Energies are from the valence-band top, and states are counted down to −12 eV. A shell may have gaps between its marks, so its centre is a mean and needn't be a level. Weight in a distant band can pull a mark far out, and the centre too.", "The U lowers the filled states of the shell that it acts on and raises the empty ones, so these figures depend on its size.", "The shares of the highest filled and the lowest empty state are means over any states that are degenerate with them. Those within 0.3 eV can differ, since a flatter band nearby can outweigh that state.", "The rest of the states lies in shells that aren't named, such as most elements' outer s, or in no orbital, as between the atoms. Most metals' empty p shells aren't projected on, so their neighbours' counts and shares take in part of that weight.", "The d shell of Er is wide enough to take in part of the neighbours' states, so its weight in the filled states can be too high.", "The remaining notes are on the crystal's structure and ground state.", "Er is calculated as trivalent, with its 4f electrons held in the core, so their moment and levels are left out. Its PAW file is pslibrary's, regenerated with an added f projector that was set by agreement with VASP.", "In our tests on oxides, the gap in r²SCAN with a U missed measured ones by 0.5 eV on average, and was about as often too wide as too narrow.", "r²SCAN+U can choose the wrong magnetic order, or give one to a crystal that really has none."], "caution": "The crystal's structure or ground state is in some doubt; see the notes after the results.", "structure": {"cell": {"a": 5.515, "b": 7.496, "c": 5.191}, "sites": [["Er", "4c", 0.0709, 0.25, 0.4799], ["Cr", "4a", 0, 0, 0], ["O", "4c", 0.4602, 0.25, 0.6134], ["O", "8d", 0.1964, 0.5574, 0.6908]], "relaxed_in": "r²SCAN+U (U = 1 eV on Cr)", "starting_structure": "a measured one from the Crystallography Open Database"}, "values": {"filled_shells": {"Er 5d": {"electrons_per_atom": 1.2, "centre_eV": -3.87, "lower_mark_eV": -5.5, "upper_mark_eV": -1.7}, "Cr 3d": {"electrons_per_atom": 4.1, "centre_eV": -2.29, "lower_mark_eV": -5.1, "upper_mark_eV": -0.2}, "O 2p": {"electrons_per_atom": 5.0, "centre_eV": -3.32, "lower_mark_eV": -5.2, "upper_mark_eV": -1.4}}, "shares_within_0.3_eV_of_the_valence_band_top_percent": {"Cr 3d": 57, "O 2p": 38, "Er 5d": 2, "the rest": 3}, "shares_within_0.3_eV_of_the_conduction_band_bottom_percent": {"Cr 3d": 81, "O 2p": 8, "Er 5d": 3, "the rest": 9}, "shares_of_the_highest_filled_state_percent": {"Cr 3d": 55, "O 2p": 41, "Er 5d": 2, "the rest": 2}, "shares_of_the_lowest_empty_state_percent": {"Cr 3d": 82, "O 2p": 5, "Er 5d": 5, "the rest": 8}}, "ground_state": {"method": "r²SCAN+U", "program": "our DFT code", "energy_above_hull_meV_per_atom": 0, "magnetic_order_without_4f_moments": "antiferromagnetic"}, "notes_on_the_results": {"notes": ["The remaining notes are on the crystal's structure and ground state.", "Learned potentials relaxed some other structures of this formula and put them higher, and DFT didn't calculate them, so one may still be lower."]}, "run_times": {"this_property": ["Our DFT code, r²SCAN+U single point with density of states (20 atoms, 100 k-points, 880-point k-mesh for the density of states, spin-polarised): 86 s on 16 vCPUs (AMD EPYC)."]}}